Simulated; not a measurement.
{"material": "HfAl₃ on 3C-SiC(001)", "family": "contacts to silicon carbide", "design": {"semiconductor": "3C-SiC", "face": "(001)", "contact": "HfAl3"}, "name": "HfAl₃ on 3C-SiC(001)", "semiconductor": "3C-SiC", "semiconductor_face": "(001)", "contact": "HfAl3", "contact_structure": "D0₂₃", "contact_space_group": "I4/mmm", "spin": "none, so any magnetic order is left out", "terminating_element": null, "segregated_element": null, "method": "Periodic cells of alternating semiconductor and contact, each with two interfaces and its own orientation of the contact, which takes the strain. The learned potential PET-MAD chose each cell's endings and arrangement. Our DFT code then relaxed all but the semiconductor's middle in r²SCAN (PAW, 480 eV). A barrier joins r²SCAN's Fermi level to the bulk's HSE06 band edges through the electrostatic potential in that middle, with spin–orbit coupling in the valence edge. It and the interface energy are means of the cell's two interfaces. The interface energy is against the bulk semiconductor and the strained contact, whose strain energy is the learned potential's, at the chemical potentials given, which are in the middle of any range that is left free, and against the pure element for any added atoms. That with no reservoir has each cell at the potentials that favour it least, of those that the two crystals allow. A relaxation has settled once its forces are under 0.12 eV/Å and the next step promises under 0.03 eV, or once they are under 0.35 eV/Å and two steps have gained under 0.03 eV.", "check_against_measurements": {"summary": "This method failed its comparison with measurements on such contacts. Against 8 published barriers of cleanly laid or reacted contacts on bare 6H-SiC, it was 0.39 eV off (root mean square), and 0.18 eV too high on average. Seven more, on oxygen-covered 3C-SiC, were 0.71 eV too low. Over all 15, the difference between two contacts was 0.51 eV off, which is worse than the 0.41 eV of predicting none, and had the right sign in only 12 of 23 pairs that differ by 0.2 eV or more. Most compounds, and interface energies, are unchecked. The calculated gaps are 0.11 to 0.14 eV under the measured ones in Hara's thesis (Kyoto University). So these values are this method's, and aren't known to be a real contact's.", "properties": {}}, "notes": ["with one cell, the barrier is that of the arrangement found, and another search could give a different one", "every interface is clean and at 0 K; the search lets the outer 3 to 4 Å of each crystal mix, which for a reactive metal can take up most or all of the contact, as that may be only 11 Å thick", "the search is short and can miss the lowest arrangement, and the barriers have no image lowering or band bending", "the k-mesh is shifted to leave out the zone's centre, so states at a band's very edge aren't sampled; a negative barrier means that the Fermi level lies in the band, and its size is rough", "VASP supplied the band edges' small steps from the k-mesh to the true extrema, and the spin–orbit shift"], "electron_barrier_eV": 0.48, "hole_barrier_eV": 1.74, "hse06_band_gap_eV": 2.22, "interface_energy_J_per_m2": 2.24, "interface_energy_with_no_reservoir_J_per_m2": 2.85, "values_are": "means over the cells", "cells_without_a_result": 0, "barrier_standard_error_eV": 0.27, "barrier_standard_error_is": "from the 0.27 eV by which such a contact's cells usually scatter", "chemical_potentials_against_the_elements_eV": {"Si": -0.36, "C": -0.36, "Hf": -0.88, "Al": -0.29}, "cells": [{"contact_face": "(001)", "contact_strains_percent": [-2.0, -2.1], "area_angstrom2": 75.8, "formula": "C72Al70Hf20Si80", "electron_barrier_eV": 0.48, "hole_barrier_eV": 1.74, "interface_energy_J_per_m2": 2.24, "k_mesh": [4, 4, 1], "largest_force_eV_per_angstrom": 0.106, "relaxation_settled": true, "thickest_mixed_layer_angstrom": 0.0, "contact_atoms": 90, "contact_atoms_over_3.6_angstrom_from_the_semiconductors": 70, "structure_from_the_learned_potential": {"lattice_angstrom": [[6.157, 6.157, 0.0], [-6.157, 6.157, 0.0], [2.501, -1.888, 41.354]], "species": ["Al", "Al", "Al", "Al", "Al", "Hf", "Hf", "Hf", "Hf", "Hf", "Al", "Al", "Al", "Al", "Al", "Al", "Al", "Al", "Al", "Al", "Si", "Si", "Si", "Si", "Si", "Si", "Si", "Si", "C", "C", "C", "C", "C", "C", "C", "C", "Si", "Si", "Si", "Si", "Si", "Si", "Si", "Si", "C", "C", "C", "C", "C", "C", "C", "C", "Si", "Si", "Si", "Si", "Si", "Si", "Si", "Si", "C", "C", "C", "C", "C", "C", "C", "C", "Si", "Si", "Si", "Si", "Si", "Si", "Si", "Si", "C", "C", "C", "C", "C", "C", "C", "C", "Si", "Si", "Si", "Si", "Si", "Si", "Si", "Si", "C", "C", "C", "C", "C", "C", "C", "C", "Si", "Si", "Si", "Si", "Si", "Si", "Si", "Si", "C", "C", "C", "C", "C", "C", "C", "C", "Si", "Si", "Si", "Si", "Si", "Si", "Si", "Si", "C", "C", "C", "C", "C", "C", "C", "C", "Si", "Si", "Si", "Si", "Si", "Si", "Si", "Si", "C", "C", "C", "C", "C", "C", "C", "C", "Si", "Si", "Si", "Si", "Si", "Si", "Si", "Si", "C", "C", "C", "C", "C", "C", "C", "C", "Si", "Si", "Si", "Si", "Si", "Si", "Si", "Si", "Al", "Al", "Al", "Al", "Al", "Al", "Al", "Al", "Al", "Al", "Hf", "Hf", "Hf", "Hf", "Hf", "Al", "Al", "Al", "Al", "Al", "Al", "Al", "Al", "Al", "Al", "Al", "Al", "Al", "Al", "Al", "Al", "Al", "Al", "Al", "Al", "Hf", "Hf", "Hf", "Hf", "Hf", "Al", "Al", "Al", "Al", "Al", "Al", "Al", "Al", "Al", "Al", "Hf", "Hf", "Hf", "Hf", "Hf", "Al", "Al", "Al", "Al", "Al", "Al", "Al", "Al", "Al", "Al", "Al", "Al", "Al", "Al", "Al"], "cartesian_positions_angstrom": [[1.844, 10.198, -14.749], [4.274, 5.267, -14.74], [-3.097, 7.733, -14.738], [0.608, 6.494, -14.688], [-0.644, 2.813, -14.686], [3.061, 7.736, -14.695], [-1.869, 5.289, -14.688], [1.831, 4.02, -14.689], [-0.621, 8.976, -14.686], [-5.571, 6.49, -14.687], [-1.244, 7.149, -12.636], [1.206, 2.157, -12.626], [4.899, 7.144, -12.632], [1.221, 8.317, -12.625], [-0.021, 10.807, -12.596], [-3.717, 5.842, -12.595], [-2.488, 9.628, -12.586], [-0.015, 4.654, -12.553], [2.43, 5.854, -12.555], [-2.477, 3.467, -12.546], [-1.361, 10.739, -10.371], [1.362, 10.82, -10.379], [-1.372, 4.539, -10.336], [1.376, 4.705, -10.339], [-1.89, 7.666, -10.312], [-4.272, 7.736, -10.316], [1.87, 7.726, -10.308], [4.279, 7.673, -10.303], [-1.573, 6.109, -9.273], [1.572, 3.134, -9.272], [-1.508, 9.214, -9.269], [4.581, 6.114, -9.271], [1.574, 9.288, -9.274], [-4.651, 6.188, -9.271], [-1.504, 3.042, -9.23], [1.503, 6.201, -9.229], [0.024, 9.232, -8.188], [6.134, 6.169, -8.188], [3.101, 3.11, -8.171], [-0.028, 6.172, -8.173], [-3.102, 6.134, -8.172], [0.028, 3.069, -8.173], [-3.061, 3.105, -8.161], [3.059, 6.139, -8.159], [-3.078, 7.7, -7.103], [-0.001, 10.779, -7.097], [3.078, 7.701, -7.091], [0.0, 4.62, -7.089], [-0.004, 7.705, -7.083], [0.004, 1.537, -7.082], [3.08, 4.62, -7.063], [-3.08, 4.624, -7.063], [-1.542, 7.704, -5.993], [-4.614, 7.693, -5.994], [1.538, 7.696, -5.991], [-1.539, 1.544, -5.992], [1.533, 10.774, -5.988], [-1.533, 10.78, -5.987], [1.536, 4.617, -5.986], [-1.535, 4.622, -5.986], [-1.539, 3.081, -4.901], [-1.539, 6.163, -4.902], [-4.618, 6.157, -4.902], [1.538, 3.075, -4.903], [1.538, 6.158, -4.901], [1.537, 9.235, -4.902], [-1.54, 9.239, -4.901], [4.62, 6.162, -4.902], [0.0, 0.0, -3.81], [0.0, 3.079, -3.81], [-3.079, 3.079, -3.81], [-3.079, 6.157, -3.81], [3.079, 3.079, -3.81], [3.079, 6.157, -3.81], [0.0, 6.157, -3.81], [0.0, 9.236, -3.81], [0.0, 1.539, -2.721], [0.0, 4.618, -2.721], [-3.079, 4.618, -2.721], [-3.079, 7.696, -2.721], [3.079, 4.618, -2.721], [3.079, 7.696, -2.721], [0.0, 7.696, -2.721], [0.0, 10.775, -2.721], [1.539, 10.775, -1.633], [1.539, 1.539, -1.633], [4.618, 7.696, -1.633], [-1.539, 4.618, -1.633], [-1.539, 7.696, -1.633], [4.618, 4.618, -1.633], [1.539, 4.618, -1.633], [1.539, 7.696, -1.633], [-4.618, 6.157, -0.544], [1.539, 3.079, -0.544], [-1.539, 3.079, -0.544], [-1.539, 6.157, -0.544], [-1.539, 9.236, -0.544], [4.618, 6.157, -0.544], [1.539, 6.157, -0.544], [1.539, 9.236, -0.544], [-3.079, 3.079, 0.544], [-3.079, 6.157, 0.544], [0.0, 0.0, 0.544], [0.0, 3.079, 0.544], [0.0, 6.157, 0.544], [0.0, 9.236, 0.544], [3.079, 3.079, 0.544], [3.079, 6.157, 0.544], [-3.079, 4.618, 1.633], [-3.079, 7.696, 1.633], [0.0, 1.539, 1.633], [0.0, 4.618, 1.633], [0.0, 7.696, 1.633], [0.0, 10.775, 1.633], [3.079, 4.618, 1.633], [3.079, 7.696, 1.633], [4.618, 7.696, 2.721], [-1.539, 4.618, 2.721], [-4.618, 4.618, 2.721], [1.539, 1.539, 2.721], [1.539, 4.618, 2.721], [1.539, 7.696, 2.721], [-1.539, 7.696, 2.721], [4.618, 4.618, 2.721], [-1.539, 3.079, 3.81], [-1.539, 6.157, 3.81], [-4.618, 6.157, 3.81], [1.539, 3.079, 3.81], [1.539, 6.157, 3.81], [1.539, 9.236, 3.81], [-1.539, 9.236, 3.81], [4.618, 6.157, 3.81], [-0.001, 0.002, 4.896], [0.001, 3.072, 4.896], [-3.077, 3.077, 4.9], [-3.079, 6.154, 4.9], [3.081, 3.08, 4.902], [3.076, 6.151, 4.902], [-0.0, 6.16, 4.897], [0.001, 9.227, 4.897], [0.002, 4.617, 5.973], [-0.002, 10.771, 5.972], [-3.074, 7.698, 5.989], [3.073, 7.69, 5.989], [-0.0, 1.537, 5.998], [-3.078, 4.615, 6.0], [-0.0, 7.693, 6.004], [3.08, 4.615, 6.011], [-4.64, 4.632, 7.07], [-1.516, 4.594, 7.071], [4.605, 7.663, 7.081], [1.552, 1.563, 7.08], [-1.511, 10.748, 7.082], [1.513, 4.635, 7.081], [1.548, 7.716, 7.094], [-1.548, 7.667, 7.094], [-4.576, 6.19, 8.137], [-1.579, 3.036, 8.138], [1.49, 9.266, 8.178], [-1.566, 9.198, 8.176], [1.566, 6.186, 8.175], [-1.49, 6.118, 8.181], [1.486, 3.107, 8.181], [4.67, 6.12, 8.183], [-3.051, 5.816, 9.21], [-3.107, 3.406, 9.211], [3.112, 5.803, 9.218], [3.043, 3.42, 9.22], [-0.084, 2.888, 9.242], [0.084, 0.171, 9.244], [-0.04, 9.038, 9.277], [0.042, 6.339, 9.281], [-1.174, 3.989, 11.446], [-4.955, 5.24, 11.453], [0.007, 1.534, 11.468], [-1.172, 10.152, 11.494], [1.2, 5.234, 11.494], [0.011, 7.691, 11.51], [-2.481, 6.45, 11.534], [2.502, 8.929, 11.536], [3.676, 6.465, 11.536], [2.51, 2.754, 11.539], [0.65, 3.385, 13.594], [-1.821, 8.295, 13.594], [1.854, 7.088, 13.595], [5.538, 5.838, 13.597], [-3.062, 4.612, 13.602], [-1.824, 2.159, 13.585], [-4.303, 7.062, 13.589], [3.094, 4.611, 13.64], [0.63, 9.551, 13.655], [-0.597, 5.828, 13.654], [2.488, 8.926, 15.822], [1.256, 5.228, 15.825], [0.016, 1.533, 15.82], [-1.223, 10.152, 15.826], [-2.455, 6.454, 15.821], [-1.209, 3.995, 15.822], [3.714, 6.467, 15.824], [2.476, 2.758, 15.824], [-4.914, 5.228, 15.822], [0.017, 7.691, 15.824], [-3.062, 4.612, 17.977], [1.864, 7.076, 17.975], [0.632, 3.38, 17.973], [5.557, 5.844, 17.974], [-1.832, 8.305, 17.974], [-1.829, 2.15, 18.075], [3.095, 4.612, 18.074], [-4.295, 7.075, 18.075], [0.632, 9.537, 18.074], [-0.599, 5.844, 18.074], [-4.91, 5.227, 20.13], [0.015, 7.69, 20.13], [-1.216, 3.996, 20.13], [3.709, 6.459, 20.13], [2.478, 2.764, 20.13], [-2.447, 6.458, 20.131], [2.479, 8.921, 20.132], [1.247, 5.227, 20.131], [0.016, 1.533, 20.132], [-1.215, 10.152, 20.131], [-4.291, 7.076, 22.186], [0.635, 9.537, 22.187], [-0.596, 5.843, 22.187], [-1.828, 2.149, 22.187], [3.098, 4.61, 22.186], [-3.061, 4.612, 22.28], [1.867, 7.072, 22.279], [0.635, 3.379, 22.28], [5.56, 5.842, 22.277], [-1.829, 8.305, 22.28], [-4.91, 5.236, 24.436], [0.02, 7.684, 24.433], [-1.213, 4.005, 24.434], [3.717, 6.452, 24.437], [2.483, 2.766, 24.438], [-2.451, 6.463, 24.435], [2.482, 8.923, 24.436], [1.259, 5.226, 24.434], [0.021, 1.54, 24.437], [-1.211, 10.149, 24.437]]}, "structure_relaxed_in_r2scan": {"lattice_angstrom": [[6.157, 6.157, 0.0], [-6.157, 6.157, 0.0], [2.471, -1.843, 41.284]], "species": ["Al", "Al", "Al", "Al", "Al", "Hf", "Hf", "Hf", "Hf", "Hf", "Al", "Al", "Al", "Al", "Al", "Al", "Al", "Al", "Al", "Al", "Si", "Si", "Si", "Si", "Si", "Si", "Si", "Si", "C", "C", "C", "C", "C", "C", "C", "C", "Si", "Si", "Si", "Si", "Si", "Si", "Si", "Si", "C", "C", "C", "C", "C", "C", "C", "C", "Si", "Si", "Si", "Si", "Si", "Si", "Si", "Si", "C", "C", "C", "C", "C", "C", "C", "C", "Si", "Si", "Si", "Si", "Si", "Si", "Si", "Si", "C", "C", "C", "C", "C", "C", "C", "C", "Si", "Si", "Si", "Si", "Si", "Si", "Si", "Si", "C", "C", "C", "C", "C", "C", "C", "C", "Si", "Si", "Si", "Si", "Si", "Si", "Si", "Si", "C", "C", "C", "C", "C", "C", "C", "C", "Si", "Si", "Si", "Si", "Si", "Si", "Si", "Si", "C", "C", "C", "C", "C", "C", "C", "C", "Si", "Si", "Si", "Si", "Si", "Si", "Si", "Si", "C", "C", "C", "C", "C", "C", "C", "C", "Si", "Si", "Si", "Si", "Si", "Si", "Si", "Si", "C", "C", "C", "C", "C", "C", "C", "C", "Si", "Si", "Si", "Si", "Si", "Si", "Si", "Si", "Al", "Al", "Al", "Al", "Al", "Al", "Al", "Al", "Al", "Al", "Hf", "Hf", "Hf", "Hf", "Hf", "Al", "Al", "Al", "Al", "Al", "Al", "Al", "Al", "Al", "Al", "Al", "Al", "Al", "Al", "Al", "Al", "Al", "Al", "Al", "Al", "Hf", "Hf", "Hf", "Hf", "Hf", "Al", "Al", "Al", "Al", "Al", "Al", "Al", "Al", "Al", "Al", "Hf", "Hf", "Hf", "Hf", "Hf", "Al", "Al", "Al", "Al", "Al", "Al", "Al", "Al", "Al", "Al", "Al", "Al", "Al", "Al", "Al"], "cartesian_positions_angstrom": [[1.864, 10.175, -14.707], [4.289, 5.217, -14.703], [-3.08, 7.697, -14.676], [0.636, 6.457, -14.657], [-0.641, 2.779, -14.656], [3.077, 7.696, -14.704], [-1.852, 5.253, -14.664], [1.847, 3.982, -14.663], [-0.593, 8.934, -14.677], [-5.568, 6.458, -14.677], [-1.197, 7.137, -12.601], [1.194, 2.099, -12.601], [4.882, 7.124, -12.611], [1.272, 8.271, -12.61], [-0.001, 10.774, -12.529], [-3.721, 5.811, -12.598], [-2.44, 9.582, -12.596], [-0.003, 4.618, -12.486], [2.458, 5.795, -12.516], [-2.462, 3.444, -12.517], [-1.438, 10.719, -10.386], [1.438, 10.831, -10.386], [-1.441, 4.507, -10.343], [1.44, 4.73, -10.345], [-1.88, 7.645, -10.289], [-4.275, 7.746, -10.29], [1.871, 7.742, -10.281], [4.287, 7.65, -10.281], [-1.576, 6.076, -9.263], [1.576, 3.159, -9.266], [-1.498, 9.21, -9.262], [4.58, 6.085, -9.26], [1.577, 9.308, -9.261], [-4.658, 6.183, -9.263], [-1.495, 3.028, -9.218], [1.495, 6.207, -9.218], [0.03, 9.236, -8.182], [6.128, 6.157, -8.182], [3.107, 3.112, -8.167], [-0.034, 6.166, -8.166], [-3.107, 6.124, -8.166], [0.035, 3.07, -8.167], [-3.054, 3.105, -8.151], [3.054, 6.131, -8.151], [-3.078, 7.697, -7.101], [0.0, 10.775, -7.084], [3.079, 7.696, -7.086], [-0.0, 4.618, -7.08], [-0.003, 7.704, -7.082], [0.002, 1.532, -7.083], [3.078, 4.616, -7.05], [-3.077, 4.619, -7.05], [-1.539, 7.706, -5.996], [-4.618, 7.687, -5.997], [1.539, 7.69, -5.99], [-1.539, 1.545, -5.989], [1.534, 10.772, -5.985], [-1.533, 10.778, -5.985], [1.533, 4.611, -5.982], [-1.533, 4.625, -5.982], [-1.539, 3.084, -4.897], [-1.538, 6.167, -4.9], [-4.616, 6.154, -4.898], [1.538, 3.068, -4.9], [1.539, 6.152, -4.898], [1.536, 9.232, -4.899], [-1.541, 9.239, -4.897], [4.621, 6.16, -4.899], [0.0, 0.0, -3.81], [0.0, 3.079, -3.81], [-3.079, 3.079, -3.81], [-3.079, 6.157, -3.81], [3.079, 3.079, -3.81], [3.079, 6.157, -3.81], [0.0, 6.157, -3.81], [0.0, 9.236, -3.81], [0.0, 1.539, -2.721], [0.0, 4.618, -2.721], [-3.079, 4.618, -2.721], [-3.079, 7.696, -2.721], [3.079, 4.618, -2.721], [3.079, 7.696, -2.721], [0.0, 7.696, -2.721], [0.0, 10.775, -2.721], [1.539, 10.775, -1.633], [1.539, 1.539, -1.633], [4.618, 7.696, -1.633], [-1.539, 4.618, -1.633], [-1.539, 7.696, -1.633], [4.618, 4.618, -1.633], [1.539, 4.618, -1.633], [1.539, 7.696, -1.633], [-4.618, 6.157, -0.544], [1.539, 3.079, -0.544], [-1.539, 3.079, -0.544], [-1.539, 6.157, -0.544], [-1.539, 9.236, -0.544], [4.618, 6.157, -0.544], [1.539, 6.157, -0.544], [1.539, 9.236, -0.544], [-3.079, 3.079, 0.544], [-3.079, 6.157, 0.544], [0.0, 0.0, 0.544], [0.0, 3.079, 0.544], [0.0, 6.157, 0.544], [0.0, 9.236, 0.544], [3.079, 3.079, 0.544], [3.079, 6.157, 0.544], [-3.079, 4.618, 1.633], [-3.079, 7.696, 1.633], [0.0, 1.539, 1.633], [0.0, 4.618, 1.633], [0.0, 7.696, 1.633], [0.0, 10.775, 1.633], [3.079, 4.618, 1.633], [3.079, 7.696, 1.633], [4.618, 7.696, 2.721], [-1.539, 4.618, 2.721], [-4.618, 4.618, 2.721], [1.539, 1.539, 2.721], [1.539, 4.618, 2.721], [1.539, 7.696, 2.721], [-1.539, 7.696, 2.721], [4.618, 4.618, 2.721], [-1.539, 3.079, 3.81], [-1.539, 6.157, 3.81], [-4.618, 6.157, 3.81], [1.539, 3.079, 3.81], [1.539, 6.157, 3.81], [1.539, 9.236, 3.81], [-1.539, 9.236, 3.81], [4.618, 6.157, 3.81], [-0.001, 0.003, 4.892], [0.001, 3.076, 4.892], [-3.077, 3.08, 4.902], [-3.08, 6.155, 4.901], [3.082, 3.082, 4.904], [3.074, 6.154, 4.904], [-0.001, 6.163, 4.894], [0.002, 9.231, 4.894], [0.0, 4.619, 5.961], [-0.0, 10.774, 5.962], [-3.073, 7.7, 5.992], [3.074, 7.692, 5.993], [-0.0, 1.539, 5.985], [-3.078, 4.618, 5.996], [-0.0, 7.697, 5.994], [3.079, 4.618, 6.009], [-4.64, 4.639, 7.056], [-1.517, 4.596, 7.056], [4.615, 7.664, 7.079], [1.543, 1.572, 7.078], [-1.51, 10.749, 7.07], [1.51, 4.644, 7.071], [1.538, 7.724, 7.095], [-1.538, 7.668, 7.094], [-4.57, 6.196, 8.126], [-1.587, 3.04, 8.127], [1.469, 9.275, 8.172], [-1.565, 9.2, 8.169], [1.565, 6.193, 8.172], [-1.468, 6.118, 8.171], [1.46, 3.116, 8.173], [4.698, 6.12, 8.174], [-3.035, 5.826, 9.195], [-3.121, 3.412, 9.195], [3.129, 5.815, 9.202], [3.029, 3.421, 9.201], [-0.11, 3.045, 9.255], [0.112, 0.036, 9.256], [-0.057, 9.196, 9.298], [0.055, 6.201, 9.299], [-1.193, 4.011, 11.44], [-4.951, 5.234, 11.443], [0.005, 1.542, 11.355], [-1.188, 10.16, 11.508], [1.196, 5.242, 11.511], [0.002, 7.7, 11.401], [-2.491, 6.433, 11.523], [2.499, 8.967, 11.524], [3.635, 6.508, 11.511], [2.53, 2.735, 11.512], [0.636, 3.384, 13.572], [-1.832, 8.294, 13.588], [1.841, 7.108, 13.587], [5.529, 5.86, 13.57], [-3.074, 4.622, 13.623], [-1.842, 2.182, 13.568], [-4.307, 7.062, 13.568], [3.083, 4.622, 13.595], [0.605, 9.569, 13.609], [-0.595, 5.833, 13.614], [2.476, 8.934, 15.791], [1.241, 5.24, 15.794], [0.005, 1.544, 15.782], [-1.23, 10.162, 15.794], [-2.466, 6.468, 15.792], [-1.219, 4.009, 15.796], [3.698, 6.468, 15.784], [2.47, 2.776, 15.784], [-4.93, 5.235, 15.796], [0.006, 7.7, 15.791], [-3.072, 4.622, 17.934], [1.85, 7.084, 17.93], [0.62, 3.396, 17.93], [5.548, 5.849, 17.93], [-1.84, 8.316, 17.933], [-1.84, 2.152, 18.046], [3.085, 4.622, 18.048], [-4.307, 7.093, 18.048], [0.623, 9.544, 18.052], [-0.611, 5.857, 18.053], [-4.922, 5.24, 20.096], [0.007, 7.702, 20.098], [-1.225, 4.005, 20.097], [3.702, 6.466, 20.097], [2.468, 2.776, 20.099], [-2.456, 6.47, 20.098], [2.47, 8.932, 20.098], [1.235, 5.238, 20.097], [0.007, 1.545, 20.095], [-1.225, 10.161, 20.098], [-4.297, 7.085, 22.146], [0.626, 9.549, 22.144], [-0.609, 5.854, 22.149], [-1.844, 2.159, 22.141], [3.078, 4.621, 22.147], [-3.071, 4.62, 22.266], [1.853, 7.086, 22.267], [0.619, 3.39, 22.263], [5.547, 5.853, 22.256], [-1.837, 8.318, 22.266], [-4.922, 5.245, 24.405], [0.01, 7.696, 24.402], [-1.229, 4.012, 24.401], [3.704, 6.462, 24.404], [2.469, 2.775, 24.412], [-2.453, 6.467, 24.409], [2.469, 8.933, 24.404], [1.236, 5.241, 24.41], [0.005, 1.554, 24.398], [-1.223, 10.152, 24.399]]}}], "notes_on_the_results": {"notes": ["the search could add or remove atoms at the chemical potentials given, as if from a reservoir, and the interface energy includes what that gained; had the two crystals been their only source, with pure elements left over, the same cells would give 2.85 J/m², or less if those elements reacted in turn"]}, "run_times": ["structure search with the learned potential PET-MAD (242 atoms): 1,401 s on 16 vCPUs (AMD EPYC).", "r²SCAN relaxation in our DFT code (242 atoms): 420 s on 16 vCPUs (AMD EPYC).", "r²SCAN single point in our DFT code (242 atoms): 1,805 s on 16 vCPUs (AMD EPYC)."]}